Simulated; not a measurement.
{"material": "amorphous SiO₂/largely crystalline HfO₂ with an oxide layer of 75% Gd and 25% In", "family": "dipole layers between amorphous silica and largely crystalline hafnia", "design": {"dopant": "Gd", "codopant": "In", "share": 25}, "added_cations_1e14_per_cm2": {"Gd": 5.44, "In": 1.81}, "method": "Learned potentials made this structure. NEP89 quenched the two films, and PET-MAD relaxed them, and then, with every mass set to 25 u, melted the middle of the stack at 5000 K, held it at 3200 K for 4.5 ps, cooled it to 1400 K in 9 ps and then to 100 K, and relaxed it. r²SCAN in VASP at 420 eV (PAW, Γ point, dipole correction) then relaxed it for up to 12 steps, towards 0.12 eV/Å. Atoms tagged 0 stayed where the potentials put them, and those tagged 2 moved as one body. A threshold shift is the vacuum step of a blank, which is the same stack with a layer of HfO₂, less this stack's. The learned potential is poor for open 4f shells, so it melted Y in place of Gd, and only the DFT relaxation tells the two apart. There Gd is trivalent, with its 4f electrons held in the core, so their levels are left out of the gap. Our DFT code has no PAW file of Eu, Gd or Yb with 4f in the core, so VASP calculated these cells. The undoped ones are our DFT code's.", "check_against_measurements": "This method missed its check: for six elements, differences between mean shifts were 0.32 V off, where 0.25 was allowed and predicting no change gives 0.44. That supports a large change's direction, and not its size. The other quantities are unchecked. Measured with Gd alone, in other stacks: about −0.35 V from a cap of unknown dose, though +0.11 V without the gate's silicon overlayer (Caraveo-Frescas et al., Applied Physics Letters, 2012). No measured shift was compared for In.", "limits": "There is no silicon channel, gate metal or fixed charge, and the layer was put at the interface by hand. The potentials have no explicit long-range electrostatics. PET-MAD's energies favour large dipoles more than r²SCAN's do, so it probably exaggerates differences between layers. The slab's free faces can set its gap. The melt's height is fixed by an assumed volume for each oxide, which the added thickness mostly repeats.", "note": "This is one small glass. Its step scatters from glass to glass by 0.6 to 1.2 V, depending on the layer, so only the mean of many is a prediction. A state's shares are of its weight inside VASP's PAW spheres, and another division would give other shares.", "zero_of_the_shifts": "The blank only adds HfO₂ to HfO₂, which should shift nothing, yet its vacuum step lies 0.26 ± 0.05 V from that of the stack with no layer, for an unknown cause. So the zero of these shifts is unsure by about that much, and those from the blank were mostly more negative than the measured ones.", "threshold_shift_of_all_cells_V": {"mean": -0.324, "standard_error": 0.075, "cells": 127, "mean_from_the_stack_with_no_layer": -0.064}, "r2SCAN": {"vacuum_step_hafnia_less_silica_eV": -0.421, "slab_gap_eV": 3.387, "highest_filled_state_shares": {"O": 0.95, "Si": 0.0, "Hf": 0.05, "Gd": 0.0, "In": 0.0}, "lowest_empty_state_shares": {"O": 0.43, "Si": 0.02, "Hf": 0.04, "Gd": 0.03, "In": 0.48}, "threshold_shift_V": -1.356, "largest_force_left_eV_per_angstrom": 0.092, "dopants": {"Gd": {"effective_coordination_number": 5.42, "oxygen_bond_angstrom": 2.275, "share_of_its_oxygens_on_Si": 0.44, "share_of_its_oxygens_on_Hf": 0.72}, "In": {"effective_coordination_number": 4.84, "oxygen_bond_angstrom": 2.156, "share_of_its_oxygens_on_Si": 0.2, "share_of_its_oxygens_on_Hf": 0.8}}, "Si_O_Si_bridges": 40, "oxygens_on_one_Si": 16, "O_O_bonds": 0}, "structure_from_the_learned_potentials": {"cell_angstrom": [10.5, 10.5, 30.0], "elements": "O O Si O Si Si Si O O O O Si O O O O O O O Si O Si O Si O Si Si O O Si O Si O O O O O Si O O Si O Si Si O O Si O O O O Si Si O O O Si O Si O O O O O O O O Si O Si Si O O O O O Hf O O Hf Hf Hf O O Hf O O O O O Hf O O Hf Hf Hf Hf O O O O O Hf O Hf O O O Hf O O O O O O O Hf Hf Hf Hf Hf O Hf Hf O O O O O O Hf O O Hf O O O Hf O O Hf O O O O Gd O In O O Gd O O O O In Gd Gd O Gd O O Gd O", "tags": "10101110010010010110101010010010010000111011101000000100111001110110001011212111111121122221121212111121122121122222111111212111111121111221111111111111111111111111", "positions_angstrom": [[3.56, 1.531, 10.335], [4.858, 1.587, 7.89], [5.018, 6.912, 9.805], [4.294, 5.002, 6.968], [10.372, 2.341, 11.965], [2.777, 2.195, 11.614], [8.967, 1.498, 16.962], [9.667, 4.363, 6.372], [8.791, 8.791, 8.516], [0.345, 3.106, 13.336], [9.619, 6.216, 8.036], [8.195, 3.984, 6.993], [4.72, 4.995, 13.415], [8.882, 0.385, 5.421], [7.023, 5.058, 6.637], [9.91, 3.338, 10.757], [2.601, 3.229, 6.156], [3.266, 1.522, 12.988], [7.426, 2.648, 10.684], [2.325, 1.642, 6.257], [2.674, 6.296, 13.054], [7.65, 1.052, 6.267], [8.72, 0.037, 17.723], [9.894, 7.629, 8.772], [5.903, 8.089, 10.574], [5.708, 5.776, 7.225], [1.197, 8.036, 6.496], [0.163, 5.608, 12.401], [0.794, 8.129, 8.094], [0.125, 5.529, 6.942], [4.39, 9.496, 12.191], [8.999, 10.402, 8.521], [2.305, 1.253, 7.86], [6.312, 2.642, 13.775], [0.942, 1.291, 5.514], [7.701, 0.554, 7.819], [5.988, 5.991, 8.812], [3.509, 1.893, 8.767], [6.779, 0.137, 11.518], [9.116, 7.412, 12.841], [3.636, 5.263, 12.239], [0.524, 9.231, 5.644], [5.912, 9.172, 11.827], [5.053, 8.497, 16.211], [9.041, 1.406, 12.318], [8.339, 3.732, 8.59], [10.115, 4.537, 13.625], [3.242, 3.494, 8.776], [4.696, 9.592, 7.333], [5.389, 7.23, 6.563], [7.774, 2.646, 6.214], [4.857, 0.524, 6.632], [4.173, 8.086, 7.241], [8.352, 5.383, 10.806], [3.883, 7.493, 8.734], [3.593, 0.827, 5.648], [8.466, 3.839, 10.198], [10.094, 9.413, 19.951], [9.409, 6.398, 11.571], [1.544, 5.079, 7.602], [6.196, 0.616, 5.733], [1.229, 1.692, 11.409], [2.984, 3.821, 11.759], [10.042, 7.322, 10.38], [0.556, 6.672, 5.875], [8.99, 0.482, 10.011], [4.292, 5.99, 10.924], [10.387, 0.167, 6.001], [2.803, 8.039, 6.38], [2.924, 4.26, 7.371], [7.968, 1.154, 11.072], [10.269, 0.291, 7.611], [5.019, 2.634, 21.277], [8.48, 0.694, 21.79], [6.07, 4.381, 22.755], [5.047, 6.95, 16.771], [1.795, 6.127, 23.732], [7.512, 9.626, 19.983], [1.649, 9.878, 17.881], [1.584, 9.707, 19.897], [6.235, 2.752, 17.548], [3.214, 0.699, 17.572], [7.481, 6.413, 15.354], [8.461, 7.959, 21.755], [9.48, 0.878, 23.51], [2.646, 7.932, 20.003], [3.083, 0.775, 19.787], [6.068, 0.88, 22.763], [8.266, 2.628, 23.857], [3.124, 7.879, 23.694], [6.958, 6.133, 22.137], [9.591, 8.027, 16.064], [4.466, 2.207, 16.92], [1.795, 9.624, 23.736], [3.953, 7.856, 21.798], [6.958, 2.63, 22.138], [1.715, 2.768, 19.922], [8.264, 6.123, 23.852], [6.695, 4.354, 18.643], [8.866, 5.305, 17.607], [10.496, 7.03, 18.848], [6.25, 1.06, 18.602], [9.482, 4.379, 23.497], [2.786, 3.998, 15.169], [6.767, 9.768, 18.05], [3.12, 0.876, 23.683], [0.043, 2.621, 22.794], [1.411, 7.241, 15.467], [6.958, 9.63, 22.14], [8.476, 4.345, 21.771], [2.553, 6.119, 21.874], [8.263, 9.624, 23.863], [0.042, 6.126, 22.796], [0.042, 9.624, 22.805], [6.067, 7.88, 22.764], [0.755, 4.374, 24.57], [4.051, 4.421, 21.82], [4.067, 0.871, 21.818], [8.801, 7.836, 19.712], [8.687, 4.26, 19.618], [8.138, 8.205, 14.585], [7.395, 7.758, 18.211], [9.48, 7.879, 23.506], [6.902, 5.912, 17.245], [3.122, 4.38, 23.682], [4.71, 9.551, 17.451], [7.842, 2.512, 20.302], [2.506, 9.71, 21.85], [4.0, 8.409, 15.002], [8.938, 10.024, 14.613], [3.443, 10.097, 13.853], [4.993, 9.604, 21.272], [0.755, 0.879, 24.579], [10.463, 6.397, 16.843], [9.115, 2.472, 18.25], [6.008, 4.326, 16.144], [7.896, 6.083, 20.224], [1.794, 2.626, 23.73], [0.754, 7.873, 24.577], [5.031, 6.169, 21.234], [9.022, 0.808, 19.831], [1.684, 5.403, 17.378], [1.986, 2.319, 17.996], [2.546, 2.576, 21.836], [0.421, 1.212, 20.202], [0.494, 9.853, 15.731], [5.06, 0.428, 14.672], [1.78, 6.003, 19.595], [10.426, 4.965, 15.148], [10.283, 1.513, 16.066], [4.338, 2.574, 14.671], [6.614, 9.028, 15.956], [8.608, 4.386, 13.232], [1.466, 9.407, 13.707], [3.055, 4.36, 19.974], [0.999, 7.44, 13.427], [6.74, 4.702, 14.089], [3.251, 6.071, 15.442], [7.575, 1.851, 16.194], [7.118, 0.736, 14.15], [6.724, 8.733, 13.159], [2.53, 0.606, 15.643], [1.183, 3.339, 16.287], [0.259, 4.207, 19.826]]}, "structure_after_r2SCAN": {"cell_angstrom": [10.5, 10.5, 30.0], "elements": "O O Si O Si Si Si O O O O Si O O O O O O O Si O Si O Si O Si Si O O Si O Si O O O O O Si O O Si O Si Si O O Si O O O O Si Si O O O Si O Si O O O O O O O O Si O Si Si O O O O O Hf O O Hf Hf Hf O O Hf O O O O O Hf O O Hf Hf Hf Hf O O O O O Hf O Hf O O O Hf O O O O O O O Hf Hf Hf Hf Hf O Hf Hf O O O O O O Hf O O Hf O O O Hf O O Hf O O O O Gd O In O O Gd O O O O In Gd Gd O Gd O O Gd O", "tags": "10101110010010010110101010010010010000111011101000000100111001110110001011212111111121122221121212111121122121122222111111212111111121111221111111111111111111111111", "positions_angstrom": [[3.577, 1.446, 10.298], [4.858, 1.587, 7.89], [4.985, 6.854, 9.797], [4.294, 5.002, 6.968], [10.365, 2.19, 11.876], [2.723, 2.053, 11.554], [8.914, 1.225, 16.795], [9.667, 4.363, 6.372], [8.791, 8.791, 8.516], [0.406, 2.972, 13.215], [9.619, 6.216, 8.036], [8.195, 3.984, 6.993], [4.705, 4.702, 13.232], [8.882, 0.385, 5.421], [7.023, 5.058, 6.637], [9.908, 3.21, 10.681], [2.601, 3.229, 6.156], [3.21, 1.38, 12.922], [7.398, 2.581, 10.656], [2.325, 1.642, 6.257], [2.668, 6.093, 13.002], [7.65, 1.052, 6.267], [8.638, -0.24, 17.537], [9.894, 7.629, 8.772], [5.905, 7.987, 10.55], [5.708, 5.776, 7.225], [1.197, 8.036, 6.496], [0.165, 5.506, 12.275], [0.794, 8.129, 8.094], [0.125, 5.529, 6.942], [4.361, 9.416, 12.092], [8.999, 10.402, 8.521], [2.305, 1.253, 7.86], [6.365, 2.41, 13.578], [0.942, 1.291, 5.514], [7.701, 0.554, 7.819], [5.988, 5.991, 8.812], [3.509, 1.893, 8.767], [6.764, 0.03, 11.438], [9.017, 7.209, 12.8], [3.591, 5.08, 12.132], [0.524, 9.231, 5.644], [5.888, 9.084, 11.772], [4.999, 8.233, 16.04], [9.024, 1.3, 12.292], [8.339, 3.732, 8.59], [10.148, 4.394, 13.472], [3.242, 3.494, 8.776], [4.696, 9.592, 7.333], [5.389, 7.23, 6.563], [7.774, 2.646, 6.214], [4.857, 0.524, 6.632], [4.173, 8.086, 7.241], [8.332, 5.306, 10.733], [3.883, 7.493, 8.734], [3.593, 0.827, 5.648], [8.46, 3.753, 10.186], [10.038, 9.07, 19.696], [9.379, 6.301, 11.504], [1.544, 5.079, 7.602], [6.196, 0.616, 5.733], [1.196, 1.509, 11.29], [2.876, 3.684, 11.626], [10.024, 7.294, 10.371], [0.556, 6.672, 5.875], [8.996, 0.466, 10.004], [4.231, 5.888, 10.85], [10.387, 0.167, 6.001], [2.803, 8.039, 6.38], [2.924, 4.26, 7.371], [7.931, 1.09, 11.057], [10.269, 0.291, 7.611], [4.981, 2.25, 21.037], [8.419, 0.338, 21.556], [6.017, 4.0, 22.505], [5.019, 6.674, 16.568], [1.743, 5.746, 23.482], [7.466, 9.295, 19.779], [1.633, 9.568, 17.712], [1.534, 9.359, 19.701], [6.155, 2.456, 17.408], [3.183, 0.413, 17.425], [7.448, 6.154, 15.226], [8.407, 7.602, 21.519], [9.428, 0.497, 23.26], [2.605, 7.583, 19.784], [3.046, 0.426, 19.588], [6.016, 0.499, 22.512], [8.214, 2.247, 23.607], [3.072, 7.498, 23.444], [6.905, 5.752, 21.887], [9.466, 7.774, 16.045], [4.376, 1.968, 16.811], [1.743, 9.243, 23.486], [3.913, 7.482, 21.564], [6.906, 2.248, 21.888], [1.663, 2.416, 19.737], [8.212, 5.741, 23.602], [6.665, 4.044, 18.465], [8.815, 4.996, 17.404], [10.427, 6.665, 18.705], [6.171, 0.744, 18.402], [9.43, 3.998, 23.247], [2.717, 3.781, 15.003], [6.701, 9.458, 17.892], [3.068, 0.495, 23.433], [-0.009, 2.239, 22.544], [1.297, 7.114, 15.348], [6.906, 9.249, 21.89], [8.411, 3.971, 21.536], [2.506, 5.74, 21.634], [8.211, 9.243, 23.613], [-0.01, 5.745, 22.546], [-0.01, 9.243, 22.555], [6.015, 7.499, 22.514], [0.703, 3.992, 24.32], [4.017, 4.029, 21.593], [4.027, 0.491, 21.592], [8.736, 7.498, 19.5], [8.657, 3.912, 19.414], [8.096, 7.964, 14.519], [7.301, 7.431, 18.036], [9.428, 7.498, 23.256], [6.854, 5.601, 17.078], [3.07, 3.999, 23.432], [4.651, 9.248, 17.301], [7.798, 2.152, 20.061], [2.472, 9.334, 21.62], [3.933, 8.215, 14.842], [8.941, 9.736, 14.491], [3.396, 9.96, 13.774], [4.949, 9.222, 21.028], [0.702, 0.498, 24.329], [10.389, 6.144, 16.694], [9.154, 2.172, 18.085], [5.97, 4.014, 15.958], [7.862, 5.733, 20.006], [1.742, 2.244, 23.48], [0.701, 7.492, 24.327], [4.978, 5.785, 21.011], [9.014, 0.46, 19.633], [1.648, 5.172, 17.192], [1.914, 1.986, 17.823], [2.522, 2.201, 21.616], [0.403, 0.841, 20.023], [0.463, 9.563, 15.614], [5.014, 0.248, 14.605], [1.749, 5.646, 19.415], [10.401, 4.805, 15.0], [10.199, 1.242, 15.854], [4.381, 2.447, 14.561], [6.559, 8.776, 15.806], [8.664, 4.168, 13.027], [1.452, 9.261, 13.515], [3.027, 3.973, 19.755], [1.044, 7.305, 13.269], [6.757, 4.492, 13.873], [3.133, 5.854, 15.41], [7.514, 1.619, 16.067], [7.102, 0.47, 14.045], [6.696, 8.63, 13.094], [2.473, 0.375, 15.511], [1.117, 3.035, 16.108], [0.222, 3.86, 19.638]]}, "run_times": ["melt and quench of 2 cells with the learned potential PET-MAD, 64 runs (164 atoms): 2,525 to 8,018 s each on 4 vCPUs (AMD EPYC, Intel Xeon).", "r²SCAN relaxation in VASP, 128 runs (164 atoms): 1,011 to 12,956 s each on 16 vCPUs (AMD EPYC, Intel Xeon).", "HSE06 single point in VASP, 4 runs (164 atoms): 1,352 to 2,880 s each on 16 vCPUs (AMD EPYC)."]}